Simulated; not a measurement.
{"title": "Selective deposition: the packing of a layer of PhCOOH [benzoic acid] on amorphous SiO₂ with 4.1 OH per nm²", "series": [{"series": "Selective deposition: a layer of PhCOOH [benzoic acid] on each surface", "what_changes": "the surface"}, {"series": "Selective deposition: a layer of each inhibitor on amorphous SiO₂ with 4.1 OH per nm²", "what_changes": "the inhibitor"}], "layer": "a layer of C₇H₅O₂ from PhCOOH, held by O–Si bonds, in place of some of the face's OH", "equation": "PhCOOH + OH* → C₇H₅O₂* + H₂O", "notation": "A star marks what is bound to the surface.", "method": {"slab": "The slab was cut from a glass that the learned potential PET-MAD-S 1.6 quenched from the melt, and that r²SCAN+rVV10 relaxed to zero stress. Its lower part is held, and the cut bonds there are capped with H or OH. That potential chose which silanols to condense, and annealed the top, and r²SCAN+rVV10 then chose among several forms. For this record DFT relaxed all but the 34 held atoms of the slab's 101 (Si₂₉H₁₂O₆₀), in a periodic cell of 12.05 by 12.04 Å at 91° (1.45 nm²) that is 30 Å high.", "dft": "Plane-wave PAW DFT in our DFT code, with a cutoff of 540 eV (around which the plane waves fade out), the Γ point alone, Gaussian smearing of 0.01 eV and a dipole correction. Each gas is one molecule in a box, at the same cutoff. Structures were converged on r²SCAN+rVV10's own forces, nearly always to 0.04 eV/Å, and to 0.1 unless a doubt says otherwise, by our optimiser, in which a learned potential only chooses the next point. Each energy is then a single point with a search for lower electronic states, magnetic ones included. The values in HSE06-D3(BJ), optB88-vdW, rev-vdW-DF2 and ωB97M-V are such single points on r²SCAN+rVV10's structures, and not those methods' own minima or saddles. VASP 6.6.1 repeated r²SCAN+rVV10's single points, with its own PAW datasets and a cutoff of 600 eV.", "form": "Its form is the product of a first reaction on the clean face: condensation of its O–H with the face's O–H group. Our rule on r²SCAN+rVV10's rates picked it as the likeliest to last, of the forms that were calculated.", "search": "Molecules were added one at a time, from 477 starts in all, which the potential PET-MAD (PET-MAD-S 1.6, learned from r²SCAN without spin), with D3(BJ) added, relaxed and ranked. In that search each took the lowest site that was left, and the earlier ones kept theirs, though DFT may have preferred other sites at each coverage. The best were also annealed from 450 K with a second learned potential. At each listed coverage DFT took a few steps from the best few of each search, and relaxed the lowest. A lower packing may exist.", "lower_forms": "In r²SCAN+rVV10, the search for a precursor's reactions on this layer found the cell with 5 molecules 0.15 eV lower. DFT relaxed each such form, in which molecules or protons have moved. The energies below are the lowest forms', but the structures, their other properties and the run times are the first search's. r²SCAN+rVV10 in VASP wasn't run on all those forms, so some energies lack it."}, "known_errors": ["This method's transition states missed our check against measurements: r²SCAN+rVV10 put 18 of 19, mostly of small molecules on silicon and metals, lower against the gas than experiments do, and was off by 0.38 eV on average (76% of their mean size, or 3.7 decades in a rate at 250 °C), and rev-vdW-DF2 by 0.30 eV (59%). A second check judged r²SCAN+rVV10's mean errors by pass marks that we fixed beforehand. Its measurements are mostly of small molecules, and its desorptions mostly of weakly bound ones, near 200 K. The 55 free-energy barriers to desorption from metals were 22% off, mostly too high, which passes, but is no better than guessing one value for all (rev-vdW-DF2 was 30% off, mostly too low, and misses). Without Au and Ag r²SCAN+rVV10's error is 32%, which would miss. The 31 on bare oxides and graphite were 18% off, which passes (rev-vdW-DF2 was 29% off, and misses). The 20 prefactors of desorption were 1.5 decades off, mostly too high, which only just passes, but is no better than guessing one value for all. The 16 free-energy barriers to a first reaction on metals were 26% off, mostly too low, which misses (rev-vdW-DF2 was 26% off, mostly too low, and misses). The 14 free-energy barriers to a layer's decomposition on metals were 51% off, mostly too high, which misses, and is no better than guessing one value for all (rev-vdW-DF2 was 50% off, and misses). The worst was four times too high, in a perfect layer that left its fragments no free site, and 3 more layers gave no value. The 10 chances that a precursor reacts at a collision were 4.2 decades off, too high in 8, which misses, and is no better than guessing one value for all (rev-vdW-DF2 was 4.0 decades off, too high in 8, and misses). About half of those references are our estimates from the dose that saturates a face, whereas the calculation is for its best site. The 12 chances that H₂ or CH₄ reacts at a collision with a metal were 1.6 decades off, too high in 12, which passes (rev-vdW-DF2 was 1.0 decades off, too high in 10, and passes). The 43 full layers' densities were 27% off, which misses. On metals the outcome was right for 42 of 43 molecules that react on heating, and 18 of 27 that leave whole, which misses. Another 5 of its slowest cases hadn't ended. No rate was checked for a precursor of Mo, Ru or Hf, on a native oxide, or for any precursor on a layer.", "Of 30 random early layers that were searched again, twice as hard and from another seed, 28 (nine on conductors) were compared in r²SCAN+rVV10, as the other two had since been given another form. The full layer's count changed in 10 (36%), by one molecule in seven and by two in three, so its density is rough. At the same coverage the mean energy of adding moved by 0.05 eV on average (4% of its mean size), either way. The first molecule's moved by over 0.1 eV in five, and by 0.69 eV (32%) at most.", "This is one patch of 1.5 nm² of one glass, whose sites differ from each other and from other patches'. It has strained small rings, and hollows about 5 Å deep.", "Every molecule takes one form, that of the first on the clean face, and counts only if it lies about as close to the face as that. Later reactions, such as further bonds to the face or cross-links, are left out, as are the barriers to adding each molecule. The cell holds a whole number of molecules, so the density comes in steps of 0.69 per nm². A real layer has disorder and gaps that so small a cell can't show.", "Energies are electronic ones, extrapolated to no smearing, with no zero-point, thermal or entropy terms and no spin–orbit coupling. They hold for this slab and coverage, and the slab's size wasn't varied for this case.", "These are calculated steps on ideal slabs, and no forecast of whether or where a film grows, even where the methods agree. A rule that we built on such steps called 22 of 50 published cases of selective deposition rightly (44%), where always saying “no selectivity” gets 25.", "The SiO₂ slab isn't in its lowest form. The values here count from the slab as it was prepared, unless they say otherwise."], "coverages": {"about": "An energy of adding is the equation's, for each molecule that was added since the row before, and is negative where that is favourable. Heights are those of each molecule's top atom above the clean face's four highest heavy atoms. The hidden share and the widest opening (a circle's diameter) are of the molecules' van der Waals spheres, seen from straight above. The spacing is the mean distance to the nearest molecule's foot. Charges are Bader's, for each molecule's largest fragment. All but the energies are r²SCAN+rVV10's.", "in_order": [{"molecules": 0, "per_nm2": 0.0, "protons_on_the_face": {"O–H": 6}, "dipole_e_Å": -0.49, "levels_from_the_vacuum_eV": {"highest_filled": -8.16, "lowest_empty": -1.93}}, {"molecules": 1, "per_nm2": 0.7, "energy_of_adding_eV": {"r²SCAN+rVV10": -0.4, "rev-vdW-DF2": -0.36, "optB88-vdW": -0.54, "HSE06-D3(BJ)": -0.49, "ωB97M-V": -0.41, "r²SCAN+rVV10 in VASP": -0.41}, "bonds_to_the_face": {"O–Si": {"for_each_molecule": 1.0, "mean_Å": 1.66}}, "hydrogen_bonds": {"the face's O–H to its O": {"for_each_molecule": 1.0, "mean_Å": 1.6}}, "heights_Å": [1.5], "spacing_Å": 12.0, "hidden_share": 0.3, "widest_opening_Å": 8.7, "charge_e": -0.8, "protons_on_the_face": {"O–H": 5}, "dipole_e_Å": -0.58, "levels_from_the_vacuum_eV": {"highest_filled": -7.24, "lowest_empty": -3.14}}, {"molecules": 2, "per_nm2": 1.4, "bonds_to_the_face": {"O–Si": {"for_each_molecule": 1.0, "mean_Å": 1.66}}, "hydrogen_bonds": {"the face's O–H to its O": {"for_each_molecule": 0.5, "mean_Å": 1.61}}, "heights_Å": [1.5, 2.9], "spacing_Å": 7.0, "hidden_share": 0.56, "widest_opening_Å": 4.9, "charge_e": -0.82, "protons_on_the_face": {"O–H": 4}, "dipole_e_Å": -0.32, "levels_from_the_vacuum_eV": {"highest_filled": -6.89, "lowest_empty": -2.82}}, {"molecules": 3, "per_nm2": 2.1, "bonds_to_the_face": {"O–Si": {"for_each_molecule": 1.0, "mean_Å": 1.65}}, "hydrogen_bonds": {"the face's O–H to its O": {"for_each_molecule": 0.7, "mean_Å": 1.81}}, "heights_Å": [2.6, 2.8, 6.0], "spacing_Å": 3.8, "hidden_share": 0.65, "widest_opening_Å": 5.1, "charge_e": -0.83, "protons_on_the_face": {"O–H": 3}, "dipole_e_Å": 0.02, "levels_from_the_vacuum_eV": {"highest_filled": -6.44, "lowest_empty": -2.71}}, {"molecules": 4, "per_nm2": 2.8, "bonds_to_the_face": {"O–Si": {"for_each_molecule": 1.0, "mean_Å": 1.66}}, "hydrogen_bonds": {"the face's O–H to its O": {"for_each_molecule": 0.5, "mean_Å": 1.75}}, "heights_Å": [2.6, 2.8, 4.3, 5.5], "spacing_Å": 3.9, "hidden_share": 0.84, "widest_opening_Å": 3.5, "charge_e": -0.83, "protons_on_the_face": {"O–H": 2}, "dipole_e_Å": 0.14, "levels_from_the_vacuum_eV": {"highest_filled": -6.35, "lowest_empty": -2.49}}, {"molecules": 5, "per_nm2": 3.4, "is": "the full layer", "bonds_to_the_face": {"O–Si": {"for_each_molecule": 1.0, "mean_Å": 1.65}}, "hydrogen_bonds": {"the face's O–H to its O": {"for_each_molecule": 0.2, "mean_Å": 1.76}}, "heights_Å": [3.5, 4.0, 4.8, 5.1, 5.5], "spacing_Å": 3.9, "hidden_share": 0.89, "widest_opening_Å": 1.7, "charge_e": -0.84, "protons_on_the_face": {"O–H": 1}, "dipole_e_Å": 0.47, "levels_from_the_vacuum_eV": {"highest_filled": -5.95, "lowest_empty": -2.15}}, {"molecules": 6, "per_nm2": 4.1, "is": "one more than the full layer", "bonds_to_the_face": {"O–Si": {"for_each_molecule": 1.0, "mean_Å": 1.64}}, "heights_Å": [3.8, 4.8, 4.8, 5.2, 5.6, 6.2], "spacing_Å": 3.2, "hidden_share": 0.94, "widest_opening_Å": 1.4, "charge_e": -0.84, "dipole_e_Å": 0.67, "levels_from_the_vacuum_eV": {"highest_filled": -5.61, "lowest_empty": -1.89}}]}, "full_layer": {"criterion": "By our own criterion the layer is full once further molecules would each gain over 0.7 eV less than the first, on average. That includes 0.2 eV, as its first molecule lies deeper than in the separate calculation on the clean face. The rest is the least limit that we use.", "molecules": 5, "per_nm2": 3.4, "count_by_each_method_among_the_listed_coverages": {"r²SCAN+rVV10": 5, "rev-vdW-DF2": 5, "optB88-vdW": 5, "HSE06-D3(BJ)": 5, "ωB97M-V": 5}}, "values": [{"quantity": "the energy of adding the first molecule", "eV": {"r²SCAN+rVV10": -0.4, "rev-vdW-DF2": -0.36, "optB88-vdW": -0.54, "HSE06-D3(BJ)": -0.49, "ωB97M-V": -0.41, "r²SCAN+rVV10 in VASP": -0.41}, "agreement": "The slab's 5 methods with dispersion agree on the sign, and span 0.18 eV, or 45% of r²SCAN+rVV10's value."}, {"quantity": "the mean energy of adding a molecule, up to the full layer", "eV": {"r²SCAN+rVV10": -0.09, "rev-vdW-DF2": -0.04, "optB88-vdW": -0.25, "HSE06-D3(BJ)": -0.13, "ωB97M-V": -0.18}, "agreement": "The slab's 5 methods with dispersion agree on the sign, and span 0.21 eV, or 233% of r²SCAN+rVV10's value."}], "structure": {"about": "The full layer as r²SCAN+rVV10 relaxed it, in Å, without the hydrogens on carbon. The vacuum lies along +z.", "cell_in_the_plane": [[12.05, 0.0], [-0.18, 12.04]], "molecules": ["O 11.27 1.02 15.68; C 11.33 0.38 16.88; O 10.34 0.04 17.48; C 12.72 0.13 17.32; C 12.92 -0.57 18.51; C 14.21 -0.85 18.94; C 15.30 -0.43 18.19; C 15.11 0.30 17.02; C 13.82 0.57 16.58", "O 7.40 6.11 15.62; C 6.05 6.02 15.46; O 5.55 5.43 14.54; C 5.30 6.71 16.53; C 5.93 7.37 17.59; C 5.16 7.98 18.57; C 3.77 7.94 18.49; C 3.14 7.29 17.43; C 3.90 6.68 16.45", "O 7.03 2.89 16.11; C 7.81 3.26 17.13; O 9.02 3.22 17.08; C 7.06 3.79 18.29; C 7.79 4.20 19.41; C 7.15 4.76 20.49; C 5.77 4.93 20.46; C 5.03 4.52 19.35; C 5.68 3.94 18.27", "O 7.14 10.60 15.24; C 7.09 10.78 16.60; O 6.27 11.53 17.10; C 8.05 10.00 17.39; C 7.94 10.09 18.78; C 8.78 9.38 19.60; C 9.76 8.57 19.04; C 9.90 8.49 17.66; C 9.04 9.19 16.83", "O 11.47 5.32 16.07; C 12.68 4.75 16.31; O 13.58 4.83 15.51; C 12.76 4.06 17.61; C 11.67 4.01 18.48; C 11.80 3.34 19.69; C 13.00 2.73 20.03; C 14.09 2.79 19.17; C 13.97 3.45 17.95"], "atoms_of_the_face_that_they_are_bonded_to": "Si 5.91 11.40 14.44; Si 10.22 0.78 14.45; Si 8.56 5.74 14.51; Si 7.32 1.99 14.75; Si 11.31 6.48 14.89"}, "run_times": ["search for a layer's packing with the learned potential PET-MAD and D3(BJ), 6 runs (115 to 185 atoms): 578 to 864 s each on 32 vCPUs (AMD EPYC).", "r²SCAN+rVV10 relaxation in our DFT code, with the learned potential PET-MAD choosing the steps, 3 runs (101 to 149 atoms): 21 to 332 s each on 16 vCPUs (AMD EPYC, Intel Xeon).", "r²SCAN+rVV10 single point in our DFT code, with a search for lower electronic states, 9 runs (101 to 173 atoms): 46 to 395 s each on 16 vCPUs (AMD EPYC, Intel Xeon).", "anneals by molecular dynamics, and relaxations with a learned potential, and not DFT, 6 runs (113 to 173 atoms): 118 to 209 s each on one shared H100.", "r²SCAN+rVV10 start of a relaxation in our DFT code, with the learned potential PET-MAD choosing the steps, 30 runs (113 to 173 atoms): 45 to 227 s each on 16 vCPUs (AMD EPYC, Intel Xeon).", "r²SCAN+rVV10 relaxation of a molecule in our DFT code, with the learned potential PET-MAD choosing the steps, 2 runs (3 to 15 atoms): 10 to 28 s each on 8 vCPUs (AMD EPYC).", "r²SCAN+rVV10 single point of a molecule in our DFT code, with a search for lower electronic states, 2 runs (3 to 15 atoms): 16 to 41 s each on 8 vCPUs (AMD EPYC).", "search for a layer's weakest molecule with the learned potential PET-MAD and D3(BJ) (171 atoms): 148 s on 16 vCPUs (Intel Xeon).", "rev-vdW-DF2 single point in our DFT code, with a search for lower electronic states, 8 runs (101 to 173 atoms): 34 to 202 s each on 16 vCPUs (AMD EPYC, Intel Xeon).", "optB88-vdW single point in our DFT code, with a search for lower electronic states, 8 runs (101 to 173 atoms): 39 to 168 s each on 16 vCPUs (AMD EPYC, Intel Xeon).", "HSE06-D3(BJ) single point in our DFT code, with a search for lower electronic states (101 atoms): 19 s on one H200.", "ωB97M-V single point in our DFT code, with a search for lower electronic states (101 atoms): 29 s on one H200.", "HSE06-D3(BJ) single point in our DFT code, with a search for lower electronic states, 7 runs (113 to 173 atoms): 202 to 953 s each on 16 vCPUs (AMD EPYC, Intel Xeon).", "ωB97M-V single point in our DFT code, with a search for lower electronic states, 7 runs (113 to 173 atoms): 690 to 3,075 s each on 16 vCPUs (AMD EPYC, Intel Xeon).", "rev-vdW-DF2 single point of a molecule in our DFT code, with a search for lower electronic states, 2 runs (3 to 15 atoms): 40 to 83 s each on 8 vCPUs (Intel Xeon).", "optB88-vdW single point of a molecule in our DFT code, with a search for lower electronic states, 2 runs (3 to 15 atoms): 34 to 86 s each on 8 vCPUs (Intel Xeon).", "HSE06-D3(BJ) single point of a molecule in our DFT code, with a search for lower electronic states, 2 runs (3 to 15 atoms): 38 to 127 s each on 8 vCPUs (Intel Xeon).", "ωB97M-V single point of a molecule in our DFT code, with a search for lower electronic states, 2 runs (3 to 15 atoms): 116 to 406 s each on 8 vCPUs (Intel Xeon)."]}